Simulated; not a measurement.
{"formula": "Na2ZnGe2Se6", "space_group": "I4/mcm", "property": "an insulator's gap by self-consistent GW, the same whatever the starting functional", "method": {"name": "QSGW, starting from the crystal as relaxed in r²SCAN+rVV10", "program": "VASP 6.6.1; our DFT code", "as_run": ["QSGW, by VASP on top of our DFT code's G₀W₀, on the structure that r²SCAN+rVV10 relaxed in our DFT code, without spin–orbit coupling or phonons. Starting from HSE06, the levels and orbitals are iterated in both G and the screening."], "by_quantity": ["band gap, least direct gap: QSGW"], "in_general": "Quasiparticle self-consistent GW iterates the levels and orbitals until they reproduce themselves, so it doesn't depend on the starting functional. Its screening lacks the attraction between electrons and holes and is too weak, so its gaps were 0.55 eV wider than measured ones on average over 154 crystals (Großmann and colleagues, 2025). Spin–orbit coupling and phonons, which both narrow gaps, are left out. Our DFT code calculates the first step and VASP the further cycles. Our own scripts extrapolate the first step in plane waves and k-points, add the cycles' change, corrected for their coarse mesh, and interpolate onto denser bands."}, "notes": ["QSGW, by VASP on top of our DFT code's G₀W₀, on the structure that r²SCAN+rVV10 relaxed in our DFT code, without spin–orbit coupling or phonons. Starting from HSE06, the levels and orbitals are iterated in both G and the screening."], "structure": {"cell": {"a": 7.745, "c": 18.72}, "sites": [["Na", "8f", 0, 0, 0.1163], ["Zn", "4b", 0, 0.5, 0.25], ["Ge", "8g", 0, 0.5, 0.0857], ["Se", "8h", 0.164, 0.664, 0], ["Se", "16l", 0.1691, 0.6691, 0.3379]], "relaxed_in": "r²SCAN+rVV10", "starting_structure": "a measured one from the Crystallography Open Database"}, "values": {"band_gap_by_QSGW_in_eV": 3.33, "least_direct_gap_by_QSGW_in_eV": 3.52}, "notes_on_the_results": {"notes": ["Band gap by QSGW: 3.33 eV, indirect, from a point near k = (0.24, 0.24, 0) to the zone-boundary point k = (0, 0, 1). The least direct gap is 3.52 eV, at the zone-boundary point k = (0, 0, 1). Here k is in the reciprocal axes of the conventional cell.", "Between the two edge states HSE06 gives a gap of 2.26 eV, one step of GW from it gives 2.99 and QSGW gives 3.33."], "on_the_method": {"caveats": ["The numerical error is about ±0.17 eV, its largest part from interpolating between the mesh's k-points."], "uncertainty_of_the_calculation": {"band gap": "0.17 eV"}}}, "run_times": {"this_calculation": ["Our DFT code, G₀W₀@HSE06 quasiparticle energies with their ground state, 2 runs (22 atoms, 1,429 bands, 100 eV screening cutoff): 56 s (4 k-points) and 77 s (9 k-points) on 16 vCPUs.", "Our DFT code, G₀W₀@r²SCAN quasiparticle energies with their ground state, 2 runs (22 atoms, 1 k-point): 22 s (1,429 bands, 100 eV screening cutoff) and 63 s (1,534 bands, 105 eV screening cutoff) on 4 vCPUs (AMD EPYC).", "Our DFT code, G₀W₀@r²SCAN quasiparticle energies with their ground state (22 atoms, 1 k-point, 2,864 bands, 165 eV screening cutoff): 41 s on 16 vCPUs (AMD EPYC).", "Our DFT code, G₀W₀@r²SCAN quasiparticle energies with their ground state (22 atoms, 1 k-point, 5,507 bands, 260 eV screening cutoff): 3.1 min on 60 vCPUs (AMD EPYC).", "Our DFT code, r²SCAN+rVV10 single point with band energies (22 atoms, 3×3×3 k-mesh, bands at 2 k-points): 17 s on 4 vCPUs (AMD EPYC)."]}}